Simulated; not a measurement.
{"formula": "Ba6BiB3S12", "space_group": "P2_1/c", "property": "relaxed structure and ground state", "method": {"name": "optB86b-vdW", "program": "VASP 6.6.1", "in_general": "The crystal is relaxed with density functional theory in VASP, a plane-wave PAW code, using optB86b-vdW, a nonlocal van der Waals functional, with spin. DFT starts from a learned potential's guess (PET-MAD or PET-OMat) where that lies near the starting structure, and from the starting structure too where the guess goes far. A few collinear magnetic orders are tried wherever a moment survives, and the relaxation keeps the starting symmetry unless such an order lowers it. All this is at 0 K, for perfectly ordered crystals, without zero-point energy, spin–orbit coupling or a Hubbard U. VASP gives the energies, forces and stresses, and our own optimiser moves the atoms and the cell, with the stress corrected for the finite cutoff.", "caveats": ["Spin–orbit coupling, which is left out, may narrow this gap. In our tests on 266 insulators with bismuth, pooled over methods from PBE and r²SCAN to hybrids and G₀W₀, it took 0.45 eV off the gap in the median, and up to 1.7."]}, "structure": {"cell": {"a": 12.857, "b": 21.061, "c": 8.318, "beta": 101.44}, "sites": [["Ba", "4e", 0.0121, 0.1579, 0.368], ["Ba", "4e", 0.1087, 0.6328, 0.6612], ["Ba", "4e", 0.2635, 0.0824, 0.0658], ["Ba", "4e", 0.2703, 0.0124, 0.5538], ["Ba", "4e", 0.3673, 0.6382, 0.4074], ["Ba", "4e", 0.4849, 0.6663, 0.9725], ["Bi", "4e", 0.2608, 0.2431, 0.7418], ["B", "4e", 0.0576, 0.0065, 0.7697], ["B", "4e", 0.2369, 0.7203, 0.0304], ["B", "4e", 0.471, 0.5319, 0.7337], ["S", "4e", 0.079, 0.0184, 0.2419], ["S", "4e", 0.0944, 0.0863, 0.7108], ["S", "4e", 0.1098, 0.2053, 0.0235], ["S", "4e", 0.1344, 0.7371, 0.3929], ["S", "4e", 0.1662, 0.5475, 0.3513], ["S", "4e", 0.2282, 0.6342, 0.0353], ["S", "4e", 0.2635, 0.1529, 0.4245], ["S", "4e", 0.3357, 0.5576, 0.7339], ["S", "4e", 0.348, 0.7405, 0.6639], ["S", "4e", 0.4088, 0.206, 0.11], ["S", "4e", 0.4338, 0.0893, 0.8167], ["S", "4e", 0.4948, 0.5498, 0.2067]], "relaxed_in": "optB86b-vdW", "starting_structure": "a measured one from the Crystallography Open Database", "before_relaxation": {"space_group": "P2_1/c", "cell": {"a": 12.946, "b": 21.17, "c": 8.421, "beta": 101.69}, "sites": [["Ba", "4e", 0.0121, 0.1581, 0.3697], ["Ba", "4e", 0.1096, 0.6322, 0.659], ["Ba", "4e", 0.2637, 0.0824, 0.0614], ["Ba", "4e", 0.2684, 0.012, 0.5496], ["Ba", "4e", 0.369, 0.6377, 0.4052], ["Ba", "4e", 0.4862, 0.6665, 0.9697], ["Bi", "4e", 0.26, 0.247, 0.738], ["B", "4e", 0.057, 0.0057, 0.7698], ["B", "4e", 0.2371, 0.7207, 0.0279], ["B", "4e", 0.472, 0.5306, 0.7349], ["S", "4e", 0.0785, 0.0187, 0.2383], ["S", "4e", 0.0923, 0.0848, 0.7096], ["S", "4e", 0.1096, 0.2049, 0.0266], ["S", "4e", 0.135, 0.7372, 0.3934], ["S", "4e", 0.1645, 0.5486, 0.3459], ["S", "4e", 0.2303, 0.6353, 0.0316], ["S", "4e", 0.2629, 0.1525, 0.4189], ["S", "4e", 0.3371, 0.5563, 0.7297], ["S", "4e", 0.3468, 0.74, 0.659], ["S", "4e", 0.4086, 0.206, 0.1158], ["S", "4e", 0.4334, 0.0874, 0.8146], ["S", "4e", 0.4934, 0.5497, 0.2036]]}}, "values": {"volume_Å3_per_atom": 25.09, "density_g_per_cm3": 4.36, "formation_energy_eV_per_atom": -1.532, "band_gap_eV": 2.47, "least_direct_gap_eV": 2.47, "magnetic_order": "none"}, "measured": ["The calculation began from the structure of COD 4342933 (Li et al., Inorganic Chemistry, 2015, doi:10.1021/acs.inorgchem.5b00189)."], "notes_on_the_results": {"notes": ["Relaxed Ba₆BiB₃S₁₂: space group P2_1/c, 88 atoms in the primitive cell, 25.09 Å³ per atom, 4.36 g/cm³", "Neighbours: Ba1 has 9 S at 3.07 to 3.73 Å. Ba2 has 9 S (8 at 3.17 to 3.34 and 1 at 3.82 Å) [1 more S at 4.43 Å]. Ba3 and Ba6 have 9 S at 3.12 to 3.57 Å. Ba4 has 8 S at 3.13 to 3.29 Å. Ba5 has 9 S at 3.08 to 3.63 Å. Bi has 6 S (3 at 2.61 to 2.66 and 3 at 3.26 to 3.42 Å) [BiS₃ trigonal pyramid; 2 more S at 3.91 Å]. B1, B2 and B3 have 3 S at 1.80 to 1.84 Å. S1, S2, S11 and S12 have 1 B at 1.82 to 1.84 Å and 4 Ba at 3.12 to 3.37 Å. S3, S7 and S10 have 2 Bi (1 at 2.61 to 2.66 and 1 at 3.26 to 3.42 Å) and 4 Ba at 3.14 to 3.57 Å. S4, S5, S6 and S8 have 1 B at 1.80 to 1.82 Å and 5 Ba at 3.07 to 3.73 Å. S9 has 1 B at 1.82 Å and 5 Ba (4 at 3.08 to 3.26 and 1 at 3.82 Å). The shortest Ba–B distance is 3.44 Å and Ba–Bi 3.96 Å.", "DFT ends in this structure both from the starting structure and from a learned potential's guess.", "Formation energy: −1.532 eV per atom, from bcc Ba (space group Im-3m), rhombohedral Bi (space group R-3m), α-rhombohedral B (space group R-3m) and orthorhombic S₈ (space group Fddd).", "Magnetism: no moments survive from a start with parallel spins.", "Band gap (optB86b-vdW): 2.47 eV, direct, at a point near k = (0.05, 0, −0.1). Spin–orbit coupling, which is left out, may narrow this gap. In our tests on 266 insulators with bismuth, pooled over methods from PBE and r²SCAN to hybrids and G₀W₀, it took 0.45 eV off the gap in the median, and up to 1.7. Here k is in the reciprocal axes of the conventional cell."]}, "run_times": {"this_calculation": ["The learned potential PET-MAD, first guess at the structure, which DFT may not use (88 atoms): 37 s on 4 vCPUs (AMD EPYC).", "VASP, optB86b-vdW single point, 3 runs (88 atoms): from 20 min (4 k-points, spin-polarised, light settings) to 43 min (12 k-points) on 32 vCPUs (AMD EPYC), summing to 94 min.", "The learned potential PET-OMat, finite-difference Hessian to precondition DFT's relaxation, 2 runs (88 atoms): 34 to 35 s each on 4 vCPUs (AMD EPYC).", "VASP, optB86b-vdW relaxation, 2 runs (88 atoms): 45 min (3 k-points, 4 steps) and 75 min (4 k-points, 5 steps) on 32 vCPUs (AMD EPYC).", "VASP, optB86b-vdW single point with band energies (88 atoms, 6 k-points, bands at 109 k-points): 6.7 h on 32 vCPUs (AMD EPYC).", "Together these used 327 vCPU-hours."]}}